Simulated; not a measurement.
{"material": "amorphous Ta₅₄Si₁₀Te₃₆ oxide", "nominal_atomic_percent": {"O": 69.42, "Si": 3.06, "Ta": 16.51, "Te": 11.01}, "how_its_cells_were_made": "The learned potential PET-MAD-S 1.6 cooled 6 melts of about 99 atoms (starting temperature 4100 to 4500 K) at 90 to 98 K/ps, with its pressure corrected to DFT's, to 45% of their starting temperature, and then to 300 K in a few ps. VASP, in r²SCAN+rVV10 without spin, then relaxed each glass's atoms and volume at 0 K. Springs kept the hot anions from pairing. So fast a quench leaves more disorder than a real glass has, and the composition may really crystallise or unmix.", "cell": "Number 6 of 6. One cell's values scatter about the glass's.", "atoms_in_the_cell": {"O": 68, "Si": 3, "Ta": 16, "Te": 11}, "structure": {"method": "A learned potential's quench, last relaxed in r²SCAN+rVV10 by our DFT code.", "cubic_cell_side_angstrom": 11.324, "positions_angstrom": {"O": [[5.46, 9.93, 8.02], [7.4, 6.63, 5.58], [9.54, 3.43, 4.58], [4.16, 3.62, 2.65], [10.5, 7.49, 2.96], [9.46, 8.46, 5.24], [5.67, 6.42, 2.05], [5.61, 2.89, 9.71], [4.65, 1.52, 0.52], [7.32, 1.91, 0.1], [11.08, 4.9, 2.48], [10.77, 10.99, 9.01], [0.17, 5.2, 5.78], [0.9, 0.39, 0.42], [9.0, 6.89, 0.82], [2.95, 10.23, 6.58], [0.95, 9.23, 10.42], [2.33, 5.28, 1.7], [4.37, 4.49, 0.19], [10.88, 3.18, 7.67], [7.68, 9.1, 0.73], [8.81, 9.95, 3.24], [8.37, 4.83, 2.61], [3.1, 10.25, 0.14], [2.53, 6.51, 7.03], [7.91, 10.71, 8.76], [2.36, 2.77, 0.94], [5.81, 0.2, 10.08], [2.52, 1.48, 9.82], [7.89, 7.45, 3.06], [2.11, 4.08, 7.45], [6.76, 4.72, 8.6], [4.85, 8.4, 5.91], [8.36, 2.13, 2.77], [11.02, 8.31, 8.16], [4.42, 10.09, 3.93], [0.85, 0.12, 5.03], [4.29, 5.64, 9.1], [8.31, 8.09, 7.9], [0.94, 7.5, 0.93], [9.7, 9.09, 10.23], [7.26, 0.43, 4.86], [2.43, 3.45, 4.93], [0.21, 5.71, 8.56], [6.3, 3.18, 4.28], [9.72, 3.26, 0.63], [9.61, 0.92, 4.94], [11.17, 2.21, 10.0], [6.22, 1.14, 7.73], [4.18, 7.83, 10.86], [1.91, 7.11, 9.85], [4.92, 3.4, 6.56], [7.13, 9.45, 5.92], [7.79, 2.96, 6.53], [11.25, 2.13, 3.05], [5.41, 9.09, 1.62], [9.43, 0.57, 11.3], [4.05, 5.35, 4.94], [7.16, 4.59, 0.16], [6.51, 6.84, 10.88], [1.91, 4.13, 9.9], [1.45, 1.26, 7.39], [4.21, 1.45, 4.53], [1.68, 6.46, 4.16], [9.8, 10.43, 6.64], [3.05, 7.95, 2.07], [10.59, 9.7, 1.21], [3.0, 0.46, 2.3]], "Si": [[3.29, 4.04, 1.33], [6.36, 11.13, 8.62], [5.86, 1.66, 10.81]], "Ta": [[2.45, 5.57, 8.73], [2.7, 0.99, 0.36], [4.36, 3.49, 4.53], [9.18, 8.67, 1.8], [2.55, 8.49, 0.16], [8.67, 10.35, 5.07], [7.5, 5.97, 1.42], [1.26, 2.63, 8.9], [9.78, 3.42, 2.55], [2.2, 5.27, 5.62], [6.31, 3.07, 7.65], [9.43, 9.6, 8.35], [7.89, 2.23, 4.61], [5.72, 4.94, 10.24], [0.92, 6.35, 2.44], [10.9, 10.72, 10.9]], "Te": [[9.12, 6.83, 4.41], [9.08, 2.23, 10.54], [4.74, 7.86, 2.93], [10.4, 4.92, 7.27], [5.99, 8.7, 11.09], [4.83, 10.27, 6.05], [1.17, 10.83, 6.82], [4.7, 0.44, 3.02], [11.27, 1.91, 4.92], [11.25, 7.57, 9.88], [6.66, 7.75, 6.89]]}}, "density": {"method": "The volume that VASP's r²SCAN+rVV10 gave after the learned potential's quench.", "known_error": "It was 4% from the measured density (root mean square) in 45 oxide glasses and dense films.", "g_per_cm3": 6.26}, "thermal_conductivity": {"method": "Calculated by the harmonic theory of Allen and Feldman, in r²SCAN+rVV10 without spin, by our plane-wave PAW DFT code. That relaxed the cell's atoms again at its volume, to 0.003 eV/Å, and found its force constants by perturbation theory, at 500 eV and Γ. They were interpolated to 4×4×4 wavevectors, with the long-ranged forces of the Born charges. A mode's diffusivity sums its couplings to the others by the heat flux, and we gave that sum's delta function a Gaussian's standard deviation of 1.1 meV, which is four spacings of the lower half of the modes. The modes have Bose–Einstein statistics, and the structure is frozen at every temperature. Anharmonicity, the long free paths of sound waves, any electrons' heat and a film's interfaces are left out.", "known_error": "It usually reads low, and it failed its check on films. For about 55 bulk oxide glasses at room temperature, it gave a median 0.8 of the measured value, and 0.65 to 1.1 for eight in ten. About a quarter of those were measured as diffusivities, which we multiplied by our own heat capacities. For 19 oxide and nitride films the median was 0.8 too, but that range was 0.5 to 1.6, and it predicted the changes between one laboratory's films no better than assuming none. In–Zn and In–Ga–Zn oxides read 0.45 to 0.75, and no oxide of Hf or Zr could be checked. Other temperatures are nearly unchecked, and the cold values can be much lower still, as Si₃N₄'s was at 100 K.", "at_300_k_w_per_m_k": 0.551, "along_x_y_and_z_at_300_k_w_per_m_k": [0.587, 0.494, 0.571], "by_temperature_w_per_m_k": {"100 K": 0.287, "150 K": 0.383, "200 K": 0.456, "250 K": 0.51, "300 K": 0.551, "400 K": 0.603, "500 K": 0.634, "600 K": 0.653}}, "dielectric_response": {"method": "Perturbation theory in r²SCAN+rVV10 by our DFT code, on a shifted 2×2×2 mesh, with the ions' part from the harmonic modes at Γ. One soft mode can dominate that part in a cell.", "known_error": "These weren't themselves checked against measurements. In 356 oxide cells both constants were a median 2% above those of a method in VASP, whose static constant erred by about 25% against measured oxides. That one was 1.6 to 1.8 times too high for five of nine films with much La or Zr, and only 0.4 to 0.6 of the four highest measured constants, those of Nb₂O₅, SrTa₂O₆, LaLuO₃ and a bismuth borate.", "electronic_dielectric_constant": 4.09, "static_dielectric_constant": 16.3, "mean_born_charges_e": {"O": -2.33, "Si": 4.03, "Ta": 6.24, "Te": 4.2}}, "run_times": ["r²SCAN+rVV10 relaxation, perturbation theory with a field and Allen–Feldman sums in our DFT code (98 atoms): 616 s on 16 vCPUs (AMD EPYC)."]}